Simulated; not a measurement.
{"formula": "Rb2U3ZrO12", "space_group": "R-3m", "property": "Bader charges", "method": {"name": "r²SCAN, with Bader's analysis of the density", "program": "our DFT code", "known_error": "In our tests on over 100 crystals, our DFT code's and VASP's mean charges of an element differed by 0.01 e in the median, and by about 0.3 e at most, in perchlorates, where our DFT code's match a calculation with all the electrons."}, "notes": ["A Bader charge is not an oxidation state: in a salt it's usually smaller, and in an alloy it also counts how the atoms share the space.", "Our own script averages the atoms' charges, and gives any maximum of the density on a bond between two like atoms of a non-metal or metalloid to those atoms.", "The values leave out spin–orbit coupling.", "The remaining notes are on the crystal's structure and ground state.", "Where empty 5f levels set the gap, that in r²SCAN can be far narrower than a hybrid functional's, and we haven't tested it against measurement.", "With spin–orbit coupling a gap in r²SCAN is usually too narrow, so it needn't be nearer the real one than the gap without."], "structure": {"cell": {"a": 7.91, "c": 18.551}, "sites": [["Rb", "6c", 0, 0, 0.3723], ["U", "9d", 0.5, 0, 0.5], ["Zr", "3a", 0, 0, 0], ["O", "18h", 0.1277, 0.8723, 0.1905], ["O", "18h", 0.1263, 0.8737, 0.9369]], "relaxed_in": "r²SCAN", "starting_structure": "a calculated one from the Alexandria database"}, "values": {"mean_charges_e": {"Rb": 0.93, "U": 3.04, "Zr": 2.72, "O": -1.14}, "mean_basin_volumes_Å3": {"Rb": 32.6, "U": 14.3, "Zr": 10.1, "O": 17.5}}, "ground_state": {"method": "r²SCAN", "program": "our DFT code", "energy_above_hull_meV_per_atom": 44, "magnetic_order": "none"}, "notes_on_the_results": {"notes": ["The basins leave out 2% of the cell, where the density is under 0.001 electrons per bohr³."]}, "run_times": {"this_property": ["Our DFT code, r²SCAN single point with Bader charges (18 atoms, 5×5×5 k-mesh): 54 s on 4 vCPUs (Intel Xeon)."]}}